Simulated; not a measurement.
{"formula": "Co2NiCu", "space_group": "P4mm", "property": "relaxed structure and formation energy", "method": {"name": "r²SCAN", "program": "dft", "known_error": "On magnetic metals in our tests, it missed measured formation enthalpies by 0.08 eV per atom and volumes by 2% on average. Its competing phases and elements may have used any of our builds. Put on one zero, their energies agreed within 0.13 meV per atom in nine of ten, but about one magnetic run in fifty ended in another state."}, "notes": ["A learned potential took the relaxation's first steps, and DFT finished it. No distortion of lower symmetry was looked for, except any that an order of spins or orbitals brings, so the crystal may be unstable against one.", "The hull is built from a list of measured and predicted phases of these elements, in the same method. Most of those were relaxed by a learned potential and then loosely by DFT, which in a few left the potential's cell as it was.", "In our tests the cohesive energies of 22 transition metals missed by 0.4 eV per atom on average, and a compound carries its elements' errors in proportion.", "The states at the Fermi level are averaged over about 0.1 eV.", "A label such as Co1 counts that element's sites, in the structure's order.", "The formation energy is relative to ferromagnetic fcc Co (lower in r²SCAN than its usual form), ferromagnetic fcc Ni and fcc Cu.", "Our list of phases has no other structure of this formula, so none was compared.", "r²SCAN puts the magnetic metals Cr, Fe and Co too low in energy beside many of their compounds, so one that has been made can seem unstable, most of all where that element is among its competing phases. In our tests, the formation energies of CoSb, Co₂P, Zr₂Co, HfCo₂, FeGe, FeSi and Cr₃Si lay about 0.1 to 0.2 eV per atom above measured ones, but those of Pt's alloys with Cr or Fe (CrPt₃, FePt, FePt₃ and Fe₃Pt) lay about as far below.", "r²SCAN can give a metal moments that are too large, or that the real one lacks, and can choose the wrong order."], "values": {"formation_energy_eV_per_atom": 0.053, "energy_above_hull_meV_per_atom": 69, "cohesive_energy_eV_per_atom": 4.45, "band_gap_eV": 0.0, "states_at_fermi_level_per_eV_per_atom": 0.54, "unenhanced_sommerfeld_coefficient_mJ_per_K2_per_mol_of_atoms": 1.28, "density_g_per_cm3": 9.14, "volume_Å3_per_atom": 10.91, "magnetic_order": "ferromagnetic", "kind_of_order_is_decided_in_this_method": true, "net_moment_μB_per_formula_unit": 4.29, "dimensions_of_bonding": 3, "is_polar": true, "nearest_neighbours_Å": {"Co–Ni": 2.45, "Co–Co": 2.46, "Cu–Cu": 2.49}, "neighbours": {"Co1": "8 Co (4 at 2.46 and 4 at 2.49 Å) and 4 Cu at 2.54 Å [cuboctahedron]", "Co2": "4 Ni at 2.45 Å and 8 Co (4 at 2.46 and 4 at 2.49 Å) [cuboctahedron]", "Ni": "4 Co at 2.45 Å, 4 Ni at 2.49 Å and 4 Cu at 2.51 Å [cuboctahedron]", "Cu": "4 Cu at 2.49 Å, 4 Ni at 2.51 Å and 4 Co at 2.54 Å [cuboctahedron]"}, "lowest_mixture_of_other_formulas": [{"formula": "Co3Ni", "space_group": "P6_3/mmc", "share_of_atoms": 0.5, "formation_energy_eV_per_atom": -0.021, "structure_is_from": "the Materials Project"}, {"formula": "CoNi", "space_group": "Pmma", "share_of_atoms": 0.25, "formation_energy_eV_per_atom": -0.024, "structure_is_from": "our own calculations"}, {"formula": "Cu", "share_of_atoms": 0.25}], "energy_above_that_mixture_meV_per_atom": 69}, "structure": {"cell": {"a": 2.493, "c": 7.023}, "sites": [["Co", "1a", 0, 0, 0], ["Co", "1b", 0.5, 0.5, 0.2439], ["Ni", "1a", 0, 0, 0.4852], ["Cu", "1b", 0.5, 0.5, 0.7391]], "relaxed_in": "r²SCAN", "before_relaxation": {"source": "a calculated one from the Alexandria database", "space_group": "P4mm", "cell": {"a": 2.509, "c": 7.076}, "sites": [["Co", "1a", 0, 0, 0], ["Co", "1b", 0.5, 0.5, 0.2384], ["Ni", "1a", 0, 0, 0.4825], ["Cu", "1b", 0.5, 0.5, 0.7391]]}}, "run_times": {"relaxation_and_ground_state": ["The learned potential PET-OMat, first guess at the structure, which DFT may not use (4 atoms): 6 s on 4 vCPUs (AMD EPYC).", "r²SCAN single point, 15 runs: from 7 s (4 atoms, 726 k-points, light settings) to 49 s (8 atoms, 400 k-points, spin-polarised, light settings) on 4 vCPUs (Intel Xeon), summing to 6.5 min.", "r²SCAN single point, 6 runs (spin-polarised): from 17 s (16 atoms, 200 k-points, light settings) to 43 s (8 atoms, 2,352 k-points) on 16 vCPUs, summing to 2.5 min.", "r²SCAN relaxation (4 atoms, 864 k-points, spin-polarised, 6 steps): 44 s on 4 vCPUs (Intel Xeon).", "r²SCAN relaxation, 4 runs (spin-polarised): from 20 s (4 atoms, 4,704 k-points, 5 steps) to 60 s (16 atoms, 224 k-points, 7 steps) on 16 vCPUs, summing to 2.9 min.", "r²SCAN single point with band energies (4 atoms, 4,704 k-points, bands at 433 k-points, spin-polarised): 26 s on 16 vCPUs (Intel Xeon).", "Together these used 2.0 vCPU-hours."]}}